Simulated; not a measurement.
{"step": "SiHN(C(CH3)(NCH(CH3)2))(CH(CH3)2)* → SiN(C(CH3)(NCH(CH3)2))(CH(CH3)2)* + H*", "face": "CoSi₂(111)", "about": "Part of a network of reactions for the thermal atomic layer deposition of CoSi2 on itself. The slab was cut from the crystal at rev-vdW-DF2's lattice (a = 5.349 Å), and is 10.7 Å thick, with its lowest 50% of atoms held and Si outermost. In rev-vdW-DF2 it had the lowest surface energy of 18 endings of 9 low-index faces that aren't polar, each in its smallest cell, at chemical potentials midway between those of the film's equilibria with its two neighbouring solids. In rev-vdW-DF2's tests of this slab with Cl, CO and an adatom, a finer k-mesh than the energies' moved an energy of adsorption by up to 0.02 eV (1.6%), a wider cell (where the site was the same) by 0.01 eV (1.2%), and more held layers by 0.09 eV (7.5%), where the percentages are of those energies' mean size.", "method": "Plane-wave PAW DFT in our DFT code. rev-vdW-DF2 made the structures and vibrations, from starts that learned potentials proposed, and r²SCAN+rVV10, optB88-vdW and RPBE are single points on those structures. optB88-vdW is close kin to rev-vdW-DF2, so their agreement shows little, and RPBE has no dispersion, so it binds large fragments too weakly. A star marks what is adsorbed. Each fragment is alone in its cell on a clean face, where a film that grows is crowded and rough. Energies are electronic, with no zero-point energy unless they say so. The slab is Co48Si96, with its lowest 72 atoms held, in a cell of 1.49 nm² by 30 Å, with a dipole correction. Its k-mesh is 2×2 shifted for structures and 3×3 shifted for energies, which are extrapolated from a Gaussian smearing of 0.2 eV. Each energy had a search for lower electronic states. rev-vdW-DF2's also tested for a magnet, and the other methods have spin only where it found one. Wavenumbers are with the slab held still, so by the reduced mass the stretch of a bond to one of its atoms is too low, by up to about half where that atom is much the lighter. Reactants and products are each at their lowest found, and apart, from runs that aren't among those timed here. Atoms count as bonded within 1.22 times the sum of their covalent radii plus 0.1 Å, and hollows of different stacking aren't told apart.", "search": "The learned potential PET-MAD began 18 scans and 40 guesses with the bonds half made, and refined the lowest, which it also tried at 24 other places. Another learned potential climbed from 32 copies of the lowest tops. DFT tried 3 of the lowest paths, and a lower one may exist. Moves between sites and conformers are taken to be faster than the step. One calculator jumped between all these structures, which is the likely cause of any warning on its trajectory's energy.", "known_errors": ["Against 15 barriers of small molecules on Ru, Rh, Ir and NiAl, derived from measurements (three are those of functionals that match molecular beams, one of them RPBE), the mean absolute error was 0.41 eV (46% of the mean size) in rev-vdW-DF2, 0.50 (55%) in r²SCAN+rVV10, 0.35 (39%) in optB88-vdW and 0.16 (18%) in RPBE. On average rev-vdW-DF2 put the 7 from the gas 0.56 eV (77%) too low, the 5 splittings on the surface 0.29 eV (31%) too low and the 3 recombinations 0.28 eV (22%) too high. In rev-vdW-DF2, 29 differences between them of over 0.2 eV (0.87 on average) were 58% off, and 86% had the right sign. So rev-vdW-DF2 missed our pass mark (0.2 eV and 25%, with differences under 50% off and 85% right in sign). RPBE met it. Trends between faces are barely tested. No measured case had a halogen, a precursor or a large ligand, or was on Mo or a silicide.", "A random 162 steps were searched again on PET-MAD alone, about three times as hard and from another seed. In rev-vdW-DF2 its top was over 0.1 eV lower (about 14% of a typical barrier) in 24, and that much higher in 11. Only 10 of the lower ones were converged saddles that lead to the products, and those were at most 0.5 eV lower.", "As a test of the program alone, VASP made r²SCAN+rVV10 single points on the same structures for 1099 steps of smaller fragments without spin. Its barriers differed from our DFT code's by a mean 0.004 eV (0.6% of their mean size), and by at most 0.03."], "outcome": "The top is a saddle that was converged on DFT's forces, with a negative curvature along its mode. DFT relaxations from its two sides gave the structures before and after it. Those could stop at 0.05 eV/Å, so either may be a shelf and no true minimum.", "top_above_the_reactants_eV": {"rev-vdW-DF2": 0.87, "r²SCAN+rVV10": 0.85, "optB88-vdW": 0.99, "RPBE": 0.53, "range": "0.46 eV, 57% of their mean size (0.14 eV without RPBE)"}, "reaction_energy_eV": {"rev-vdW-DF2": -0.56, "r²SCAN+rVV10": -0.84, "optB88-vdW": -0.38, "RPBE": -0.89, "range": "0.51 eV, 76% of their mean size (0.46 eV without RPBE)", "signs": "agree"}, "rates": {"about": "By transition-state theory, at kT/h over the highest in free energy of the top and the two sides, with no tunnelling, diffusion or count of equivalent paths. Where two fragments meet, a constant is per site, and is to be multiplied by both coverages. The adsorbate's atoms vibrate harmonically on a rigid slab, with imaginary modes and those under 50 cm⁻¹ raised to that, which understates the entropy of what is loosely bound.", "°C": [200, 300, 400], "forward": {"rev-vdW-DF2_zero_point_change_to_the_top_eV": -0.06, "rev-vdW-DF2_prefactor_over_the_top_at_300_°C_per_s": "4.8e+12", "log10_rate_constant_per_s": {"rev-vdW-DF2": [4.0, 5.6, 6.7], "r²SCAN+rVV10": [4.2, 5.7, 6.8], "optB88-vdW": [2.7, 4.5, 5.8], "RPBE": [7.7, 8.6, 9.2], "range": [5.0, 4.1, 3.4], "range_without_RPBE": [1.5, 1.2, 1.0]}}, "backward": {"rev-vdW-DF2_zero_point_change_to_the_top_eV": -0.05, "rev-vdW-DF2_prefactor_over_the_top_at_300_°C_per_s": "6.9e+12", "log10_rate_constant_per_s": {"rev-vdW-DF2": [-1.9, 0.7, 2.6], "r²SCAN+rVV10": [-4.7, -1.6, 0.6], "optB88-vdW": [-1.2, 1.3, 3.0], "RPBE": [-1.7, 0.9, 2.7], "range": [3.5, 2.9, 2.4], "range_without_RPBE": [3.5, 2.9, 2.4]}}}, "in_rev-vdW-DF2": {"apart": {"SiHN(C(CH3)(NCH(CH3)2))(CH(CH3)2)*": "N to 1 Si; Si to 1 Co and 2 Si", "SiN(C(CH3)(NCH(CH3)2))(CH(CH3)2)*": "N to 1 Si; Si to 3 Co and 4 Si", "H*": "H to 1 Co and 1 Si"}, "along_the_path": {"before": {"eV_against_the_top_on_the_structures_mesh": -0.29, "parting_Si18–H19_Å": 1.5, "bonded": "N to 1 Si; Si to 2 Co and 4 Si"}, "top": {"eV_against_the_top_on_the_structures_mesh": 0.0, "parting_Si18–H19_Å": 1.76, "bonded": "N to 1 Si; Si to 2 Co and 4 Si; H to 1 Si"}, "after": {"eV_against_the_top_on_the_structures_mesh": -1.06, "parting_Si18–H19_Å": 2.97, "bonded": "N to 1 Si; Si to 3 Co and 4 Si; H to 1 Si"}}, "at_the_top": {"bonds_to_the_slab_Å": {"N6–Si(s)": [1.89], "Si18–Co(s)": [2.32, 2.34], "Si18–Si(s)": [2.41, 2.55, 2.55, 2.64], "H19–Si(s)": [1.68]}, "own_bonds_Å": {"C1–C5": 1.5, "C5–N6": 1.34, "N6–C7": 1.5, "C7–C9": 1.53, "C7–C13": 1.53, "C5–N17": 1.34, "N17–Si18": 1.82, "Si18–H19": 1.76, "N17–C20": 1.5, "C20–C22": 1.53, "C20–C26": 1.53}, "bader_charge_e": -0.36, "bader_charges_e": {"C1": 0.03, "C5": 1.02, "N6": -1.35, "C7": 0.3, "C9": 0.02, "C13": 0.02, "N17": -1.4, "Si18": 1.11, "C20": 0.32, "C22": 0.03, "C26": 0.02}, "work_function_eV": {"clean": 5.15, "with_it": 3.58}, "d_band_centre_of_the_bonded_atoms_when_clean_eV": -1.25, "largest_move_of_a_slab_atom_Å": 0.7, "wavenumbers_cm-1": "345i 30 41 61 78 96 110 141 155 167 175 177 201 213 231 252 261 273 289 309 325 384 403 410 438 473 485 564 594 641 719 779 832 880 906 907 917 933 935 997 1011 1043 1112 1118 1122 1125 1156 1171 1306 1322 1329 1347 1353 1358 1362 1374 1376 1386 1413 1429 1431 1434 1439 1446 1447 1451 1452 1465 1470 1498 2902 2904 2938 2941 2949 2952 2979 3002 3006 3007 3014 3017 3021 3023 3035 3076 3116", "structure_Å": "C1 0.00 0.00 4.69; H2 0.84 0.59 5.05; H3 0.24 -1.06 4.83; H4 -0.87 0.24 5.30; C5 -0.26 0.27 3.23; N6 0.76 0.45 2.37; C7 2.17 0.61 2.83; H8 2.71 0.66 1.87; C9 2.77 -0.60 3.55; H10 2.55 -0.64 4.63; H11 3.87 -0.56 3.44; H12 2.43 -1.54 3.09; C13 2.43 1.96 3.50; H14 1.97 2.06 4.50; H15 3.51 2.10 3.62; H16 2.05 2.77 2.87; N17 -1.52 0.29 2.77; Si18 -1.86 0.54 1.00; H19 -3.25 1.51 1.47; C20 -2.74 -0.10 3.55; H21 -3.51 -0.16 2.77; C22 -3.21 1.00 4.51; H23 -4.23 0.75 4.86; H24 -2.58 1.12 5.39; H25 -3.27 1.96 3.99; C26 -2.67 -1.50 4.15; H27 -2.27 -2.22 3.41; H28 -3.70 -1.82 4.40; H29 -2.08 -1.56 5.07; Si(s) 0.50 0.51 0.50; Si(s) -2.33 0.53 -1.59; Co(s) -1.02 -1.07 -0.49; Co(s) -1.04 2.10 -0.50; Si(s) -3.33 -1.28 -0.01; Si(s) -3.34 2.36 0.02"}}, "notes": ["Whatever has over nine atoms other than H is in a wider cell than the rest. Each energy is taken against its own cell's clean slab."], "run_times": ["a search for a fragment's poses with the learned potential PET-MAD (173 atoms): 1,988 s on 16 vCPUs (Intel Xeon).", "a search for a step's saddles with the learned potential PET-MAD (173 atoms): 2,335 s on 16 vCPUs (Intel Xeon).", "rev-vdW-DF2 search for a saddle and its ends in our DFT code, with the learned potential PET-MAD choosing the steps, 2 runs (173 atoms): 973 to 1,453 s each on 16 vCPUs (AMD EPYC, Intel Xeon).", "rev-vdW-DF2 relaxation of a slab in our DFT code (144 atoms): 66 s on 16 vCPUs (AMD EPYC).", "rev-vdW-DF2 single point on a slab in our DFT code, with a search for lower electronic states, 3 runs (144 to 173 atoms): 41 to 1,422 s each on 16 vCPUs (AMD EPYC, Intel Xeon).", "r²SCAN+rVV10 single point on a slab in our DFT code, with a search for lower electronic states, 2 runs (144 to 173 atoms): 256 to 724 s each on 16 vCPUs (AMD EPYC, Intel Xeon).", "optB88-vdW single point on a slab in our DFT code, with a search for lower electronic states, 2 runs (144 to 173 atoms): 76 to 229 s each on 16 vCPUs (AMD EPYC, Intel Xeon).", "RPBE single point on a slab in our DFT code, with a search for lower electronic states, 2 runs (144 to 173 atoms): 65 to 111 s each on 16 vCPUs (AMD EPYC, Intel Xeon).", "searches for saddles and their ends with a learned potential, and not DFT (173 atoms): 33 s on one shared H100.", "rev-vdW-DF2 force constants of an adsorbate by finite differences in our DFT code, 5 runs (173 atoms): 1,029 to 1,640 s each on 16 vCPUs (AMD EPYC, Intel Xeon)."]}